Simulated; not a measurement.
{"formula": "CoRhAsO6", "space_group": "P-31c", "property": "phonon spectrum", "method": {"name": "harmonic phonons by finite displacements in r²SCAN+U", "program": "The DFT code for the forces and phonopy 4.13 for the interpolation, with our own scripts for the force constants and sums", "known_error": "In our tests on crystals that r²SCAN makes magnetic metals, the highest optical frequency at Γ, without any longitudinal shift, was typically 4% from the measured one and at worst 19% (12 crystals), but it gave a stable ferromagnet (hcp Co) a large imaginary mode in two programs."}, "notes": ["The force constants are from frozen waves at 4 distinct wavevectors, on a superlattice that is at least 9 Å across.", "The electrons are smeared by 0.15 eV, which weakens any anomaly that comes from the Fermi surface.", "On a superlattice under 10 Å across the displacements may be off by 5% or more, since it has few of the long waves on which they rest.", "The sums over the modes are given whether or not the crystal survives to each temperature, and leave out anharmonicity, thermal expansion, the electrons' part and the spins' part.", "The k-points can move a metal's low modes far: in our tests a denser mesh raised one by half in one metal, and made a large imaginary one real in another.", "An instability that the Fermi surface causes between the calculated wavevectors could be missed, as could a weak one to a uniform strain.", "The Debye temperature is that of a Debye spectrum with the same mean frequency, and can lie far from the usual one, which rests on the sound waves.", "The dispersion's lines are in the reciprocal axes of the conventional cell, and run from Γ up to the wave that doubles the primitive cell. A point with * is interpolated, which is least sure for the lowest branches, and can make a real mode imaginary. On a superlattice under 10 Å across, a low mode with * can be off by half or more, as one was in our test of HfVGe.", "The remaining notes are on the crystal's structure and ground state.", "r²SCAN+U can choose the wrong magnetic order, or give one to a crystal that really has none."], "caution": "Some of these results are doubtful; see the notes after them.", "values": {"has_imaginary_modes": false, "highest_frequency_cm-1": 692, "optical_frequencies_at_gamma_cm-1": [97, 97, 147, 178, 178, 183, 189, 193, 205, 213, 213, 279, 279, 310, 310, 316, 327, 327, 334, 335, 335, 376, 376, 381, 381, 400, 428, 484, 484, 492, 492, 525, 537, 537, 543, 550, 550, 581, 581, 596, 596, 621, 624, 631, 653, 653, 656, 658, 671, 676, 676], "frequencies_at_zone_boundary_cm-1": {"A": [62, 62, 62, 62, 97, 97, 186, 186, 198, 198, 198, 198, 205, 205, 293, 293, 293, 293, 324, 324, 333, 333, 333, 333, 379, 379, 379, 379, 416, 416, 486, 486, 486, 486, 534, 534, 548, 548, 548, 548, 584, 584, 584, 584, 628, 628, 639, 639, 666, 666, 666, 666, 667, 667], "M": [120, 121, 132, 133, 145, 158, 164, 172, 180, 183, 188, 214, 240, 250, 263, 270, 271, 285, 292, 317, 318, 324, 331, 342, 352, 360, 366, 387, 424, 436, 482, 501, 518, 520, 533, 538, 552, 552, 565, 566, 586, 589, 592, 598, 599, 620, 626, 628, 656, 664, 671, 674, 677, 683], "L": [123, 123, 129, 129, 148, 148, 177, 177, 179, 179, 198, 198, 246, 246, 263, 263, 282, 282, 304, 304, 321, 321, 342, 342, 354, 354, 372, 372, 431, 431, 490, 490, 520, 520, 540, 540, 550, 550, 569, 569, 585, 585, 590, 590, 606, 606, 637, 637, 660, 660, 665, 665, 684, 684]}, "dispersion_cm-1": {"(ζ, 0, 0)": {"ζ = 0": [0, 0, 0, 97, 97, 147, 178, 178, 183, 189, 193, 205, 213, 213, 279, 279, 310, 310, 316, 327, 327, 334, 335, 335, 376, 376, 381, 381, 400, 428, 484, 484, 492, 492, 525, 537, 537, 543, 550, 550, 581, 581, 596, 596, 621, 624, 631, 653, 653, 656, 658, 671, 676, 676], "ζ = 1/4*": [70, 79, 119, 128, 142, 149, 176, 181, 182, 190, 199, 200, 201, 204, 276, 282, 291, 294, 296, 322, 332, 340, 344, 353, 355, 363, 371, 373, 421, 427, 482, 489, 502, 503, 535, 544, 546, 548, 552, 564, 571, 581, 594, 598, 607, 623, 631, 644, 657, 661, 663, 668, 680, 682], "ζ = 1/2": [120, 121, 132, 133, 145, 158, 164, 172, 180, 183, 188, 214, 240, 250, 263, 270, 271, 285, 292, 317, 318, 324, 331, 342, 352, 360, 366, 387, 424, 436, 482, 501, 518, 520, 533, 538, 552, 552, 565, 566, 586, 589, 592, 598, 599, 620, 626, 628, 656, 664, 671, 674, 677, 683]}, "(ζ, ζ, 0)": {"ζ = 0": [0, 0, 0, 97, 97, 147, 178, 178, 183, 189, 193, 205, 213, 213, 279, 279, 310, 310, 316, 327, 327, 334, 335, 335, 376, 376, 381, 381, 400, 428, 484, 484, 492, 492, 525, 537, 537, 543, 550, 550, 581, 581, 596, 596, 621, 624, 631, 653, 653, 656, 658, 671, 676, 676], "ζ = 1/3*": [136, 136, 148, 148, 156, 157, 167, 169, 169, 173, 199, 199, 246, 246, 252, 252, 265, 285, 306, 306, 331, 331, 337, 338, 351, 351, 380, 380, 417, 422, 496, 511, 521, 521, 540, 541, 541, 553, 562, 562, 585, 585, 589, 605, 605, 616, 624, 624, 661, 661, 670, 670, 680, 688], "ζ = 1/2": [120, 121, 132, 133, 145, 158, 164, 172, 180, 183, 188, 214, 240, 250, 263, 270, 271, 285, 292, 317, 318, 324, 331, 342, 352, 360, 366, 387, 424, 436, 482, 501, 518, 520, 533, 538, 552, 552, 565, 566, 586, 589, 592, 598, 599, 620, 626, 628, 656, 664, 671, 674, 677, 683]}, "(0, 0, ζ)": {"ζ = 0": [0, 0, 0, 97, 97, 147, 178, 178, 183, 189, 193, 205, 213, 213, 279, 279, 310, 310, 316, 327, 327, 334, 335, 335, 376, 376, 381, 381, 400, 428, 484, 484, 492, 492, 525, 537, 537, 543, 550, 550, 581, 581, 596, 596, 621, 624, 631, 653, 653, 656, 658, 671, 676, 676], "ζ = 1/4*": [32, 32, 51, 87, 87, 132, 185, 185, 185, 186, 201, 205, 209, 209, 283, 283, 304, 304, 318, 330, 330, 331, 335, 335, 377, 377, 381, 381, 406, 425, 484, 484, 490, 490, 527, 541, 541, 541, 551, 551, 581, 581, 592, 592, 624, 628, 630, 650, 658, 658, 663, 670, 673, 673], "ζ = 1/2": [62, 62, 62, 62, 97, 97, 186, 186, 198, 198, 198, 198, 205, 205, 293, 293, 293, 293, 324, 324, 333, 333, 333, 333, 379, 379, 379, 379, 416, 416, 486, 486, 486, 486, 534, 534, 548, 548, 548, 548, 584, 584, 584, 584, 628, 628, 639, 639, 666, 666, 666, 666, 667, 667]}}, "density_of_states": {"bin_width_cm-1": 40, "percent_of_modes": [0, 1, 3, 6, 11, 4, 4, 8, 9, 5, 4, 0, 7, 9, 10, 7, 10, 2]}, "mean_frequency_cm-1": 405, "mean_frequency_by_element_cm-1": {"Co": 187, "Rh": 278, "As": 272, "O": 484}, "debye_temperature_of_the_mean_frequency_K": 776, "widest_gap_cm-1": 46, "branch_groups": [{"branches": 28, "range_cm-1": [0, 387], "kinetic_energy_percent": {"O": 42, "Co": 21, "As": 19, "Rh": 18}}, {"branches": 2, "range_cm-1": [400, 436], "kinetic_energy_percent": {"O": 94}}, {"branches": 24, "range_cm-1": [482, 692], "kinetic_energy_percent": {"O": 93}}], "zero_point_energy_meV_per_atom": 75.3, "vibrational_free_energy_meV_per_atom": {"50 K": 75, "100 K": 74, "200 K": 68, "298 K": 55, "600 K": -18, "1000 K": -170}, "vibrational_entropy_J_per_K_mol_atoms": {"50 K": 0.6, "100 K": 2.9, "200 K": 9.4, "298 K": 15.7, "600 K": 30.2, "1000 K": 42.2}, "isochoric_heat_capacity_J_per_K_mol_atoms": {"50 K": 1.6, "100 K": 5.8, "200 K": 13.4, "298 K": 18.0, "600 K": 22.8, "1000 K": 24.1}, "isochoric_specific_heat_at_298_K_J_per_g_K": 0.486, "mean_on_site_force_constant_N_per_m": {"Co": 131, "Rh": 629, "As": 416, "O": 243}, "rms_displacement_along_one_axis_at_298_K_Å": {"Co": 0.069, "Rh": 0.052, "As": 0.057, "O": 0.069}, "rms_displacement_along_one_axis_at_0_K_Å": {"Co": 0.041, "Rh": 0.029, "As": 0.033, "O": 0.051}, "rms_displacement_by_axis_at_298_K_Å": {"Co": {"c": 0.072, "perpendicular to c": 0.067}, "Rh": {"c": 0.06, "perpendicular to c": 0.048}, "As": {"c": 0.064, "perpendicular to c": 0.053}, "O": {"c": 0.072, "perpendicular to c": 0.067}}}, "structure": {"cell": {"a": 4.949, "c": 8.677}, "sites": [["Co", "2b", 0, 0, 0], ["Rh", "2c", "1/3", "2/3", 0.25], ["As", "2d", "2/3", "1/3", 0.25], ["O", "12i", 0.0184, 0.3606, 0.6342]], "relaxed_in": "r²SCAN+U (U = 2.3 eV on Co)", "starting_structure": "a calculated one from the Alexandria database"}, "ground_state": {"method": "r²SCAN+U", "program": "dft", "energy_above_hull_meV_per_atom": 78, "magnetic_order": "ferromagnetic", "kind_of_order_is_decided_in_this_method": false}, "notes_on_the_results": {"notes": ["The zone's boundary is listed only where a wave doubles the cell. The softest mode there has 34% of its kinetic energy on Rh, 28% on O, 25% on As and 13% on Co, and moves the atoms mostly perpendicular to c.", "It's calculated as a metal, without LO–TO splitting, so if the real crystal has a gap, the top of each band of modes may be too low.", "The forces are those of its calculated ferromagnetic order at 0 K.", "The remaining notes are on the crystal's structure and ground state.", "The magnetic order is undecided, since the lowest states are too close to rank with confidence.", "The Co and Rh ions lie on a symmetry axis and, by a rough count from the net moment, may have their d level partly filled, and no run started from a Jahn–Teller distortion that alternates from ion to ion. So r²SCAN+U could have missed a gap that needs such a distortion, or an order of the orbitals or charges.", "The crystal comes out as a metal with its U, which suits insulators: a U favours moments, and an order of charges or orbitals that would open a gap can be missed.", "The ground state leaves out spin–orbit coupling, which is strong on Rh, and can change or remove the moments, and with them the order and any gap."]}, "run_times": {"this_property": ["r²SCAN+U single point, 48 runs (spin-polarised): from 22 s (18 atoms, 384 k-points) to 8.5 min (36 atoms, 192 k-points) on 16 vCPUs (Intel Xeon), summing to 3.8 h.", "phonopy, phonon spectrum and thermal properties from given force constants (18 atoms): 2 s on 4 vCPUs (Intel Xeon).", "phonopy, phonon density of states from given force constants (18 atoms): 2 s on 4 vCPUs (Intel Xeon).", "phonopy, phonon dispersion from given force constants (18 atoms): 2 s on 4 vCPUs (Intel Xeon).", "Together these used 60 vCPU-hours."]}}